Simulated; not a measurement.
{"formula": "ZrW2O8", "space_group": "P2_13", "property": "relaxed structure and ground state", "method": {"name": "rVV10", "program": "VASP 6.6.1", "in_general": "The crystal is relaxed with density functional theory in VASP, a plane-wave PAW code, using rVV10, a nonlocal van der Waals functional, with spin. DFT starts from a learned potential's guess (PET-MAD or PET-OMat) where that lies near the starting structure, and from the starting structure too where the guess goes far. A few collinear magnetic orders are tried wherever a moment survives, and the relaxation keeps the starting symmetry unless such an order lowers it. All this is at 0 K, for perfectly ordered crystals, without zero-point energy, spin–orbit coupling or a Hubbard U. VASP gives the energies, forces and stresses, and our own optimiser moves the atoms and the cell, with the stress corrected for the finite cutoff."}, "values": {"volume_Å3_per_atom": 18.26, "density_g_per_cm3": 4.85, "formation_energy_eV_per_atom": -2.623, "band_gap_eV": 3.58, "least_direct_gap_eV": 3.65, "magnetic_order": "none"}, "structure": {"cell": {"a": 9.297}, "sites": [["Zr", "4a", 0.2518, 0.2518, 0.2518], ["W", "4a", 0.5905, 0.5905, 0.5905], ["W", "4a", 0.8498, 0.8498, 0.8498], ["O", "4a", 0.4823, 0.4823, 0.4823], ["O", "4a", 0.7405, 0.7405, 0.7405], ["O", "12b", 0.037, 0.8061, 0.8174], ["O", "12b", 0.0446, 0.3032, 0.1877]], "relaxed_in": "rVV10", "starting_structure": "a measured one from the Crystallography Open Database", "before_relaxation": {"space_group": "P2_13", "cell": {"a": 9.155}, "sites": [["Zr", "4a", 0.2515, 0.2515, 0.2515], ["W", "4a", 0.5913, 0.5913, 0.5913], ["W", "4a", 0.8509, 0.8509, 0.8509], ["O", "4a", 0.4833, 0.4833, 0.4833], ["O", "4a", 0.7414, 0.7414, 0.7414], ["O", "12b", 0.0381, 0.8058, 0.82], ["O", "12b", 0.0427, 0.3026, 0.1883]]}}, "measured": ["Measured at an unlisted temperature: a = 9.155 Å (Acta Crystallographica C 51, 2210, 1995; COD 1000396). The relaxed volume is 4.7% larger. In the measured cell, the relaxed fractional coordinates put every atom within 0.03 Å of its measured place."], "notes_on_the_results": {"notes": ["Relaxed ZrW₂O₈: space group P2_13, 44 atoms in the primitive cell, 18.26 Å³ per atom, 4.85 g/cm³", "Neighbours: Zr has 6 O (3 at 2.07 and 3 at 2.13 Å) [ZrO₆ octahedron]. W1 has 5 O (1 at 1.74, 3 at 1.84 and 1 at 2.42 Å). W2 has 4 O (1 at 1.76 and 3 at 1.81 Å) [WO₄ tetrahedron]. O1 has 1 W at 1.74 Å. O2 has 2 W at 1.76 and 2.42 Å (180° apart). O3 and O4 have 1 W at 1.81 to 1.84 Å and 1 Zr at 2.07 to 2.13 Å (W–O–Zr 154 to 173°). The shortest Zr–W distance is 3.81 Å.", "Formation energy: −2.623 eV per atom, from hcp Zr (space group P6_3/mmc), bcc W (space group Im-3m) and O₂ molecules.", "Magnetism: no moments survive from a start with parallel spins.", "Band gap (rVV10): 3.58 eV, indirect, from R to a point near k = (0.43, 0, 0). The least direct gap is 3.65 eV, at a point near k = (0.43, 0, 0). Here k is in the reciprocal axes of the conventional cell."]}, "run_times": {"this_calculation": ["The learned potential PET-MAD, first guess at the structure, which DFT may not use (44 atoms): 13 s on 4 vCPUs (Intel Xeon).", "VASP, rVV10 single point, 2 runs (44 atoms): 4.2 min (2×2×2 k-mesh, spin-polarised, light settings) and 4.7 min (32 k-points) on 32 vCPUs.", "The learned potential PET-OMat, finite-difference Hessian to precondition DFT's relaxation (44 atoms): 10 s on 4 vCPUs (AMD EPYC).", "VASP, rVV10 relaxation (44 atoms, 2×2×2 k-mesh, 4 steps): 8.7 min on 32 vCPUs (AMD EPYC).", "VASP, rVV10 single point with band energies (44 atoms, 3×3×3 k-mesh, bands at 88 k-points): 28 min on 32 vCPUs (Intel Xeon).", "Together these used 25 vCPU-hours."]}}